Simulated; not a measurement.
{"formula": "Ca5Pt2Bi", "space_group": "I4/mcm", "property": "optical response and colour of a metal", "method": {"name": "r²SCAN", "program": "dft", "known_error": "In our tests on 21 metals, its reflectance near 633 nm missed the measured one by 4 percentage points in the median, but by 19 to 28 in copper, TiN and AuAl₂, and in an earlier test by 38 in VN."}, "notes": ["The spectrum is that of independent particles, without local fields or spin–orbit coupling. The free electrons' damping isn't calculated, but taken as 0.1 eV. The transitions between bands are smeared by 0.1 eV, and their lifetimes, which would smooth peaks and dips, are left out.", "A reflectance is a flat surface's at normal incidence, and the colour is that of its mirror reflection in daylight. They and ε are means over polarisations. The film is free-standing and has that mean ε, and the sunlight is AM1.5G. The sphere is far smaller than the wavelength, and a value for a range is a mean over photon energy. The dip is the lowest clear local minimum from 390 to 750 nm, and its place is only rough.", "The lowest plasmon is taken as the first energy at which ε₁ rises through zero with an ε₂ under 2, or under 5 if that zero is sharp. The strongest peak of energy loss can lie far higher. Over 8 eV ε₁ often grazes zero, so the plasmon can be many eV wide, and another zero could have counted. Its energy hasn't been tested against measurement."], "structure": {"cell": {"a": 7.827, "c": 14.707}, "sites": [["Ca", "4c", 0, 0, 0], ["Ca", "16l", 0.1707, 0.6707, 0.1313], ["Pt", "8h", 0.3758, 0.8758, 0], ["Bi", "4a", 0, 0, 0.25]], "relaxed_in": "r²SCAN", "starting_structure": "a calculated one, made by putting other elements into a structure from the Materials Project or the Crystallography Open Database and relaxing it with the learned potential PET-OMat"}, "values": {"unscreened_plasma_energy_of_free_electrons_eV": 2.2, "least_unscreened_plasma_energy_over_polarisations_eV": 1.77, "polarisation_of_plasmon_and_onset": "across c", "lowest_plasmon_eV": 10.85, "interband_onset_eV": null, "reflectance_percent": {"450 nm": 41, "550 nm": 34, "633 nm": 38, "650 nm": 37}, "permittivity_at_633_nm": {"ε1": 3.7, "ε2": 10}, "dip_in_reflectance": {"wavelength_nm": 730, "reflectance_percent": 32}, "interband_ε2": {"0.5 eV": 44, "0.75 eV": 36, "1 eV": 17, "1.25 eV": 11, "1.5 eV": 8.4, "2 eV": 10, "3 eV": 9.0, "5 eV": 5.8}, "colour_CIELAB": {"L*": 67, "a*": 4, "b*": -6, "C*": 7}, "sunlight_absorbed_by_an_opaque_piece_percent": 55, "daylight_through_a_10_nm_film_percent": 43, "width_of_hyperbolic_range_eV": 0.0, "absorption_of_a_small_sphere_in_water_um2_per_um3": {"400 to 700 nm": 19, "700 to 1350 nm": 12}, "mean_interband_ε2_from_800_to_2500_nm": 22}, "ground_state": {"method": "r²SCAN", "program": "dft", "energy_above_hull_meV_per_atom": 6, "magnetic_order": "none"}, "notes_on_the_results": {"notes": ["The free electrons' plasma energy is 2.20 eV (2.4 across c and 1.8 along c). The plasmon is given for light polarised across c, where the crystal conducts best. That polarisation's ε₁ first rises through zero at 1.49 eV, but with an ε₂ of 8.6 that is too damped to count as a plasmon. The lowest zero that is sharp, or has little loss, is the plasmon at 10.85 eV.", "Up to 8 eV, the mean ε₂ of the transitions between bands has a local peak of 11 at 2.6 eV. For light polarised across c, the ε₂ of the transitions between bands is already over 1 at 0.3 eV, the lowest energy that is looked at, so no onset is given. A clear window, in which it stays under 1 just above the plasmon, is looked for only where the plasmon lies under 5 eV.", "At 633 nm, depending on the polarisation, it reflects 41% across c and 31% along c, a contrast of 10 points.", "Between 0.5 and 5 eV, a small sphere of it in water absorbs with its most prominent peak at 1.56 eV, where its cross-section for each volume is 16 μm² per μm³ and ε is −0.40 + 7.0i for the polarisation that absorbs most. By 5 eV that cross-section has risen further, to 76. The sphere's plasmon needs ε₁ near −3.5 and a small ε₂.", "From 3.70 eV to 4.38 eV, ε₁ is negative for one polarisation and positive for another, and that is the widest of several such stretches. But to count as hyperbolic it has to be larger in size than ε₂ in both, and no such range is 0.05 eV wide. Within that stretch it comes nearest at 4.18 eV, where ε is −1.3 + 7.0i across c and 1.5 + 8.4i along c."]}, "run_times": {"this_property": ["r²SCAN single point with independent-particle optics (16 atoms, 147 k-points, 295 bands, k·p interpolation between the k-points): 3.2 min on 4 vCPUs (Intel Xeon)."]}}